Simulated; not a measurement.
{"formula": "Ra2CaOsO6", "space_group": "Fm-3m", "property": "band gap", "method": {"name": "HSE06, without phonons or spin–orbit coupling", "program": "dft", "known_error": "In our one test on a magnet of a 4d or 5d metal HSE06's gap was about 2 eV wider than the measured one, and in 44 magnetic insulators of 3d metals it missed by 0.7 eV on average."}, "notes": ["Whether the gap is direct is judged in the zone of the magnetic cell, which is twice as large as the crystal's primitive cell and folds its bands.", "HSE06 with spin–orbit coupling isn't set up here for magnets.", "Spin–orbit coupling, which is left out, may change this gap.", "The remaining notes are on the crystal's structure and ground state.", "Nearly all the compounds of Ra from which the hull is built are copies of like elements' compounds, so a missing competing phase is likelier than usual.", "Without a U, r²SCAN can turn an insulating oxide or halide with moments into a metal.", "The magnetic orders were compared without spin–orbit coupling, which is strong on Os, and can change which is lowest.", "r²SCAN can give a metal moments that are too large, or that the real one lacks, and can choose the wrong order."], "caution": "Some of these results are doubtful; see the notes after them.", "values": {"band_gap_eV": 1.07, "gap_type": "direct", "least_direct_gap_eV": 1.07, "band_gap_with_spin_orbit_eV": null}, "structure": {"cell": {"a": 8.461}, "sites": [["Ra", "8c", 0.25, 0.25, 0.25], ["Ca", "4a", 0, 0, 0], ["Os", "4b", 0.5, 0.5, 0.5], ["O", "24e", 0.2721, 0, 0]], "relaxed_in": "r²SCAN", "starting_structure": "a guess, made by putting other elements into another crystal's structure, with its cell estimated from like compounds, by learned potentials and a fit to DFT's volumes"}, "ground_state": {"method": "r²SCAN", "program": "dft", "energy_above_hull_meV_per_atom": 0, "band_gap_eV": 0.0, "band_gap_with_spin_orbit_eV": 0.0, "magnetic_order": "antiferromagnetic"}, "notes_on_the_results": {"notes": ["HSE06's state is the lower of two that were found with the d or f orbitals filled differently, by 20 meV per atom.", "HSE06 can hold up moments and open a false gap in a compound of a 4d or 5d metal that is really a metal, as many ruthenates and molybdates are.", "The structure was relaxed as a metal's, since r²SCAN leaves it no gap.", "The remaining notes are on the crystal's structure and ground state.", "The Os ions lie on a symmetry axis and, by a rough count from the net moment, may have their d level partly filled. Uniform strains that split it led to no clearly lower state, but no run started from a Jahn–Teller distortion that alternates from ion to ion. So r²SCAN could have missed a gap that needs such a distortion, or an order of the orbitals or charges.", "In its magnetic order, a distortion shifts atoms by up to 0.01 Å, which is averaged out in the structure that is given.", "Spin–orbit coupling takes the ground state's density of states at the Fermi level from 0.53 to 0.41 per eV per atom."]}, "run_times": {"this_property": ["HSE06 single point with band energies (20 atoms, 25 k-points, bands at 6 k-points, spin-polarised): 6.2 min on 32 vCPUs (AMD EPYC).", "PBEsol+U single point, 6 runs (20 atoms, 16 k-points, spin-polarised): 8 to 14 s each on 4 vCPUs (AMD EPYC), summing to 72 s.", "PBEsol+U search for the lowest filling of the orbitals (20 atoms, 16 k-points, spin-polarised, light settings): 1.9 min on 4 vCPUs (AMD EPYC).", "HSE06 single point with band energies (20 atoms, 25 k-points, bands at 6 k-points, spin-polarised): 53 s on 32 vCPUs (Intel Xeon).", "Together these used 4.0 vCPU-hours."]}}